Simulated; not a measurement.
{"formula": "AgAlGeS4", "space_group": "I-4", "property": "second-order optical susceptibility", "method": {"name": "r²SCAN perturbation theory to third order, for the electrons at low frequency with the ions held", "program": "The DFT code, with our own scripts for the figures over directions", "known_error": "In our tests on 17 crystals with gaps over 1.5 eV in r²SCAN, a main entry was typically 15% from the one measured with infrared light and at worst 3 times it, in NaNO₂, and small entries were far rougher."}, "notes": ["The response has local fields but no excitons, and keeps r²SCAN's own gap, which is about 2.7 eV on its k-mesh, though a mesh can miss the band edges.", "d is half of χ⁽²⁾, in Voigt's notation with x, y and z along a, b and c. Symmetry, and Kleinman's at low frequency, gives the entries that aren't listed, and all change sign in the inverted crystal.", "A powder's d is Kurtz and Perry's root mean square over orientations, which ignores phase matching. The largest d is a size, without its sign.", "The remaining notes are on the crystal's structure and ground state.", "r²SCAN puts Cu's and Ag's filled d levels too high, so such a compound's gap is typically 0.6 to 1.1 eV too narrow, and can close."], "values": {"powder_d_pm_per_V": 13.0, "largest_d_with_pump_and_harmonic_polarised_alike_pm_per_V": 17.8, "light_polarised_for_that_d": "at θ = 55° from z and φ = −41° from x", "d_pm_per_V": {"d14": -15.3, "d31": 2.1}, "refractive_indices_for_light_polarised": {"across c": 2.296, "along c": 2.3}, "miller_ratio_pm_per_V": 0.166}, "structure": {"cell": {"a": 5.74, "c": 9.655}, "sites": [["Ag", "2a", 0, 0, 0], ["Al", "2b", 0, 0, 0.5], ["Ge", "2c", 0, 0.5, 0.25], ["S", "8g", 0.2149, 0.2435, 0.3668]], "relaxed_in": "r²SCAN", "starting_structure": "a calculated one from the Alexandria database"}, "ground_state": {"method": "r²SCAN", "program": "dft", "energy_above_hull_meV_per_atom": 8, "magnetic_order": "none"}, "notes_on_the_results": {"notes": ["Miller's ratio is the powder's d over the cube of the mean linear susceptibility. The run bounds its own numerical error at 0.01 pm/V in an entry of d."]}, "run_times": {"this_property": ["r²SCAN DFPT Raman tensors and χ⁽²⁾ with their ground state (7 atoms, 4×4×4 k-mesh, 6×6×6 k-mesh for the density and further k-points of its own for the field's response): 67 s on 16 vCPUs (Intel Xeon)."]}}